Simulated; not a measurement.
{"formula": "C12H22N6O10", "space_group": "P-1", "property": "Bader charges", "method": {"name": "r²SCAN+rVV10, with Bader's analysis of the density", "program": "our DFT code", "known_error": "In our tests on over 100 crystals, our DFT code's and VASP's mean charges of an element differed by 0.01 e in the median, and by about 0.3 e at most, in perchlorates, where our DFT code's match a calculation with all the electrons."}, "notes": ["Sites are numbered by element in the order of the structure's list, and are given only where an element's atoms differ by 0.05 e or more.", "A Bader charge is not an oxidation state: in a salt it's usually smaller, and in an alloy it also counts how the atoms share the space.", "Our own script averages the atoms' charges, and gives any maximum of the density on a bond between two like atoms of a non-metal or metalloid to those atoms.", "The remaining notes are on the crystal's structure and ground state.", "In a crystal of molecules, the gap in r²SCAN+rVV10 was typically 35 to 45% narrower than by G₀W₀ in our tests."], "structure": {"cell": {"a": 6.081, "b": 7.124, "c": 10.116, "alpha": 97.91, "beta": 96.54, "gamma": 90.49}, "sites": [["C", "2i", 0.0352, 0.1141, 0.1306], ["C", "2i", 0.1932, 0.966, 0.9299], ["C", "2i", 0.2553, 0.6706, 0.4811], ["C", "2i", 0.3841, 0.2465, 0.6287], ["C", "2i", 0.427, 0.6737, 0.2929], ["C", "2i", 0.444, 0.7496, 0.5601], ["H", "2i", 0.02, 0.6005, 0.2159], ["H", "2i", 0.0201, 0.2548, 0.1866], ["H", "2i", 0.0826, 0.3257, 0.9188], ["H", "2i", 0.1082, 0.6406, 0.5268], ["H", "2i", 0.1459, 0.0965, 0.4051], ["H", "2i", 0.2379, 0.2105, 0.6728], ["H", "2i", 0.2841, 1.0068, 0.8507], ["H", "2i", 0.2805, 0.5819, 0.8797], ["H", "2i", 0.323, 0.1943, 0.0632], ["H", "2i", 0.419, 0.6462, 0.1843], ["H", "2i", 0.4497, 0.78, 0.6686], ["O", "2i", 0.0221, 0.0278, 0.3425], ["O", "2i", 0.0967, 0.4227, 0.8608], ["O", "2i", 0.1357, 0.9936, 0.2225], ["O", "2i", 0.3192, 0.8242, 0.9922], ["O", "2i", 0.3899, 0.6901, 0.8843], ["N", "2i", 0.1754, 0.1266, 0.0284], ["N", "2i", 0.2467, 0.632, 0.3478], ["N", "2i", 0.3759, 0.209, 0.4954]], "relaxed_in": "r²SCAN+rVV10", "starting_structure": "a measured one from the Crystallography Open Database"}, "values": {"mean_charges_e": {"C": 0.66, "H": 0.33, "O": -0.75, "N": -1.27}, "charges_of_unlike_sites_e": {"C1": 0.87, "C2": 0.87, "C3": 0.57, "C4": 0.54, "C5": 0.57, "C6": 0.55, "H1": 0.63, "H2": 0.07, "H3": 0.62, "H4": 0.08, "H5": 0.62, "H6": 0.14, "H7": 0.07, "H8": 0.65, "H9": 0.47, "H10": 0.12, "H11": 0.12, "O1": -0.66, "O2": -1.26, "O3": -0.58, "O4": -0.58, "O5": -0.68, "N1": -1.2, "N2": -1.29, "N3": -1.3}, "mean_basin_volumes_Å3": {"C": 8.3, "H": 4.2, "O": 15.2, "N": 14.0}}, "ground_state": {"method": "r²SCAN+rVV10", "program": "our DFT code", "energy_above_hull_meV_per_atom": 449, "magnetic_order": "none"}, "notes_on_the_results": {"notes": ["The remaining notes are on the crystal's structure and ground state.", "Its volume ends 6% smaller than in the measured structure from which it began. The calculation leaves out thermal and zero-point expansion."]}, "run_times": {"this_property": ["Our DFT code, r²SCAN+rVV10 single point with Bader charges (50 atoms, 96 k-points): 46 s on 16 vCPUs (Intel Xeon)."]}}